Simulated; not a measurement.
{"material": "amorphous Ge₁₂Te₄₉Se₃₉", "family": "infrared chalcogenide glasses", "design": {"base": "Te", "second": "Ge", "second_percent": 12, "third": "Se", "third_percent": 39, "fourth": null, "fourth_percent": 0}, "nominal_atomic_percent": {"Ge": 12.0, "Se": 39.0, "Te": 49.0}, "method": "One cell of this glass, which learned potentials quenched from the melt and DFT then relaxed. One cell's values scatter about the glass's. The melts were cooled under a load, which was chosen to bring six trial glasses near their measured densities. So fast a quench leaves more disorder than a real glass has, and the composition may really crystallise or unmix. VASP then calculated the cells in r²SCAN+rVV10 at one k-point, without spin. A cell counts as relaxed if no force is over 0.15 eV/Å. A learned potential proposes how the ions follow a strain or a field, and directions in which it slides are pinned. That can leave one cell's modulus a fifth too high. The moduli are Voigt's averages, an upper bound. Neighbours are counted within 0.4 Å of the sum of their covalent radii but not across four-membered rings, and their means are over the atoms. The mean bond length averages each kind of bond's median. The formation energy is from the elements' crystals and molecules, whose runs had their own cutoff and k-meshes, with no correction. The electrons' responses are plain r²SCAN's. The spectrum is of independent electrons on a finer mesh, with the empty bands raised by HSE06's shift. Tauc's line is fitted where α is 100,000 to 400,000 per cm. The index is at 1550 nm, from that spectrum alone. The index leaves out the defects' absorption, below the Tauc gap or under 0.25 eV in r²SCAN. A nearly gapless cell's index can be a fifth from the others'.", "check_against_measurements": {"summary": "Against measurements on chalcogenide films and glasses, this method's mean error, and its root-mean-square error in a change, were: density 3% low and 4% (32 cases, and 1 with no value); Young's modulus 14% low and 20% (32 cases); index 7% high and 11% (18 cases); dielectric constant κ 4% high and 24% (8 cases, and 2 with no value); Tauc gap 22% low and 29% (27 cases). Over amorphous materials of all sorts, they were 1% high and 2% for 50 bond lengths, and 1% high and 13% for 53 coordination numbers. Between like materials the Tauc gap did no better than predicting no change. There were too few cases to judge dielectric constant κ. No formation energy or thermal conductivity was compared.", "properties": {"density": {"bar": "met", "least_change_taken_as_resolved": "10%"}, "Young's modulus": {"bar": "missed, with an error in a change of 20%, against a bar of 13% and 44% for predicting no change", "least_change_taken_as_resolved": "22%"}, "refractive index": {"bar": "missed, with an error in a change of 11%, against a bar of 3.5% and 22% for predicting no change", "least_change_taken_as_resolved": "13%"}, "mean bond length": {"bar": "missed, with an error in a change of 2.7% among films, against a bar of 2% and 22% for predicting no change", "least_change_taken_as_resolved": "4%"}, "mean coordination number": {"bar": "missed, with an error in a change of 13% (15% among films), against a bar of 10% and 69% for predicting no change", "least_change_taken_as_resolved": "17%"}}, "failed": {"Tauc gap, between like materials": "an error in a change of 29%, against a bar of 9% and 24% for predicting no change"}}, "atoms_in_the_cell": {"Ge": 12, "Se": 39, "Te": 49}, "density_g_per_cm3": 4.997, "youngs_modulus_gpa": 14.313, "mean_coordination": 2.4, "mean_bond_length_angstrom": 2.597, "formation_energy_ev_per_atom": 0.005, "static_dielectric_constant": 21.62, "refractive_index": 3.678, "tauc_gap_ev": 0.716, "bulk_modulus_gpa": 12.395, "shear_modulus_gpa": 5.473, "electronic_dielectric_constant": 12.09, "hse06_gap_between_levels_at_gamma_ev": 1.091, "failures": [], "structure_from_the_learned_potential": {"cubic_cell_side_angstrom": 14.904, "positions_angstrom": {"Ge": [[6.493, 2.744, 14.713], [11.325, 7.258, 8.609], [7.146, 7.837, 2.763], [9.601, 5.051, 6.039], [13.265, 4.774, 7.693], [8.634, 4.851, 1.627], [13.415, 9.487, 14.872], [6.872, 3.244, 6.742], [4.225, 8.721, 4.243], [14.336, 4.302, 1.969], [12.613, 7.382, 12.035], [11.952, 12.711, 0.391]], "Se": [[6.524, 8.686, 4.912], [6.864, 5.484, 3.031], [3.663, 7.067, 13.713], [5.821, 2.974, 8.851], [9.974, 8.445, 7.134], [9.795, 3.092, 4.757], [6.544, 1.428, 12.742], [12.064, 11.631, 7.703], [13.657, 7.096, 8.109], [13.339, 4.189, 5.424], [10.698, 5.231, 2.598], [7.426, 5.549, 6.81], [13.929, 10.547, 12.768], [14.194, 13.489, 0.675], [11.08, 12.493, 13.066], [10.791, 8.193, 10.729], [8.5, 2.533, 1.078], [3.773, 7.393, 2.357], [12.573, 2.69, 1.932], [10.413, 14.192, 1.357], [14.741, 3.447, 8.966], [12.02, 7.62, 14.32], [6.788, 12.819, 2.386], [6.005, 5.017, 14.071], [3.578, 10.851, 3.53], [13.446, 6.403, 2.771], [0.686, 9.068, 0.875], [12.961, 0.709, 7.549], [0.644, 13.794, 4.626], [12.051, 10.638, 1.543], [12.97, 5.086, 11.487], [9.26, 8.64, 2.042], [14.827, 4.92, 14.638], [14.646, 8.561, 11.705], [7.634, 11.019, 8.135], [4.655, 2.168, 1.205], [2.854, 8.173, 6.134], [5.558, 2.806, 4.862], [2.447, 12.587, 12.45]], "Te": [[10.706, 4.635, 8.473], [11.401, 4.261, 13.345], [7.507, 12.922, 11.276], [0.799, 0.339, 10.352], [5.332, 10.673, 12.154], [14.39, 1.795, 5.551], [7.677, 12.978, 6.472], [3.477, 3.772, 6.657], [6.908, 7.112, 10.2], [1.843, 5.052, 8.648], [2.398, 11.272, 10.234], [10.876, 13.844, 3.982], [0.654, 11.376, 5.504], [0.183, 8.266, 3.248], [4.973, 12.898, 0.497], [8.264, 10.361, 0.404], [2.936, 5.585, 11.686], [4.183, 14.215, 8.173], [9.42, 11.481, 9.893], [5.556, 8.924, 1.044], [3.213, 4.013, 0.212], [1.084, 13.046, 8.482], [4.214, 7.253, 9.843], [4.155, 9.795, 7.628], [9.702, 1.158, 10.912], [0.066, 14.18, 13.038], [4.078, 12.148, 5.826], [1.393, 3.028, 3.24], [2.363, 5.247, 4.618], [8.777, 13.462, 13.776], [10.506, 7.129, 4.864], [3.209, 1.479, 10.789], [8.345, 6.073, 14.213], [0.929, 2.683, 13.932], [9.057, 11.77, 4.39], [7.239, 8.784, 12.53], [2.929, 9.422, 13.229], [12.382, 1.412, 10.602], [6.547, 0.513, 9.058], [13.864, 0.569, 2.768], [3.79, 14.726, 4.301], [12.939, 10.55, 5.563], [8.96, 1.727, 6.805], [11.023, 13.92, 7.182], [6.48, 0.233, 3.572], [4.451, 14.649, 12.757], [9.076, 3.702, 12.025], [12.997, 1.375, 13.337], [2.714, 13.721, 1.929]]}}, "structure_relaxed_by_dft": {"cubic_cell_side_angstrom": 15.023, "positions_angstrom": {"Ge": [[6.472, 2.884, 0.087], [11.391, 7.436, 8.729], [7.131, 8.211, 2.696], [9.497, 5.361, 6.091], [13.219, 4.818, 7.73], [8.618, 5.176, 1.66], [13.604, 9.392, 0.076], [7.081, 3.016, 6.923], [4.342, 9.217, 4.623], [14.456, 4.44, 2.01], [12.743, 7.412, 12.173], [12.047, 12.469, 0.273]], "Se": [[6.7, 9.005, 4.922], [6.758, 5.858, 2.927], [3.81, 7.293, 13.516], [6.62, 2.615, 9.276], [10.071, 8.788, 7.342], [10.017, 3.488, 4.749], [6.716, 1.238, 13.349], [12.251, 12.076, 8.034], [13.719, 7.113, 8.195], [13.653, 4.352, 5.443], [10.636, 5.627, 2.725], [7.227, 5.405, 6.786], [14.225, 10.528, 13.055], [14.346, 13.057, 0.441], [11.101, 11.804, 13.168], [10.959, 8.354, 10.887], [8.497, 2.811, 1.331], [3.644, 8.243, 2.582], [12.576, 2.935, 2.153], [10.59, 14.103, 1.169], [14.624, 3.358, 8.983], [12.181, 7.554, 14.479], [6.42, 12.795, 1.868], [5.95, 5.051, 14.238], [3.873, 11.571, 4.619], [13.551, 6.517, 2.867], [0.772, 8.953, 0.888], [12.863, 0.985, 7.444], [0.509, 13.899, 4.457], [12.285, 10.552, 1.702], [13.081, 5.112, 11.594], [9.222, 8.984, 1.915], [14.937, 4.948, 14.748], [14.841, 8.522, 11.928], [7.823, 11.654, 8.162], [4.616, 2.372, 1.468], [3.021, 8.162, 6.287], [5.582, 2.27, 5.309], [2.609, 12.419, 11.607]], "Te": [[10.632, 4.883, 8.506], [11.753, 4.093, 13.546], [7.626, 13.391, 11.641], [1.02, 0.719, 10.547], [4.862, 10.787, 11.28], [14.597, 1.911, 5.584], [7.92, 13.345, 6.178], [3.368, 3.528, 6.708], [7.001, 6.524, 10.688], [1.62, 4.873, 8.598], [0.863, 11.616, 9.995], [10.977, 13.715, 3.693], [0.611, 11.697, 5.79], [0.4, 8.143, 3.287], [4.479, 13.125, 0.186], [8.318, 9.125, 14.396], [2.733, 5.808, 11.67], [4.091, 14.4, 8.511], [9.558, 12.265, 9.963], [5.468, 9.148, 0.94], [3.34, 4.286, 0.314], [0.952, 13.858, 8.365], [4.456, 6.536, 9.624], [4.001, 9.352, 8.479], [10.029, 0.871, 11.361], [0.195, 14.11, 13.255], [4.719, 11.821, 7.049], [1.424, 3.125, 3.213], [2.704, 5.183, 4.62], [8.664, 12.106, 13.99], [10.378, 7.509, 4.989], [3.61, 1.682, 10.378], [8.45, 6.05, 14.174], [1.172, 2.785, 14.161], [8.99, 11.734, 4.165], [7.355, 9.174, 11.363], [2.95, 9.617, 12.977], [12.678, 1.189, 10.799], [6.909, 0.074, 9.005], [13.665, 0.793, 3.092], [3.765, 14.93, 4.138], [13.092, 10.717, 6.042], [9.463, 1.987, 6.822], [11.105, 14.146, 6.988], [6.383, 0.021, 3.13], [4.372, 0.324, 13.026], [9.395, 3.483, 12.255], [13.438, 1.282, 13.497], [2.432, 13.503, 2.113]]}}, "run_times": ["melt and quench on a learned NEP in LAMMPS, and an anneal on PET-MAD-S 1.6, 6 runs (100 atoms): 1,088 to 1,169 s each on 4 vCPUs (AMD EPYC).", "r²SCAN+rVV10 relaxation in VASP, 6 runs (100 atoms): 899 to 3,260 s each on 16 vCPUs (AMD EPYC, Intel Xeon).", "r²SCAN response to a field in VASP, 4 runs (100 atoms): 3,242 to 14,301 s each on 16 vCPUs (AMD EPYC, Intel Xeon).", "r²SCAN+rVV10 force constants in VASP, 4 runs (100 atoms): 783 to 1,139 s each on 16 vCPUs (AMD EPYC).", "r²SCAN+rVV10 elastic constants in VASP, 6 runs (100 atoms): 973 to 3,194 s each on 16 vCPUs (AMD EPYC, Intel Xeon).", "HSE06 levels in VASP, 4 runs (100 atoms): 242 to 347 s each on 16 vCPUs (AMD EPYC).", "r²SCAN optical spectrum in VASP, 4 runs (100 atoms): 476 to 950 s each on 16 vCPUs (AMD EPYC, Intel Xeon)."]}